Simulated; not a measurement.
{"formula": "CsPu2F7", "space_group": "Cmmm", "property": "Bader charges", "method": {"name": "r²SCAN+U (U = 1 eV on Pu), with Bader's analysis of the density", "program": "our DFT code", "known_error": "In our tests on over 100 crystals, our DFT code's and VASP's mean charges of an element differed by 0.01 e in the median, and by about 0.3 e at most, in perchlorates, where our DFT code's match a calculation with all the electrons."}, "notes": ["A Bader charge is not an oxidation state: in a salt it's usually smaller, and in an alloy it also counts how the atoms share the space.", "Our own script averages the atoms' charges, and gives any maximum of the density on a bond between two like atoms of a non-metal or metalloid to those atoms.", "The values leave out spin–orbit coupling.", "The remaining notes are on the crystal's structure and ground state.", "With spin–orbit coupling a gap in r²SCAN+U is usually too narrow, so it needn't be nearer the real one than the gap without.", "r²SCAN+U can choose the wrong magnetic order, or give one to a crystal that really has none."], "caution": "The crystal's structure or ground state is in some doubt; see the notes after the results.", "values": {"mean_charges_e": {"Cs": 0.94, "Pu": 2.34, "F": -0.8}, "mean_basin_volumes_Å3": {"Cs": 38.5, "Pu": 18.4, "F": 17.4}}, "structure": {"cell": {"a": 7.357, "b": 12.15, "c": 4.58}, "sites": [["Cs", "2a", 0, 0, 0], ["Pu", "4j", 0, 0.3095, 0.5], ["F", "2c", 0.5, 0, 0.5], ["F", "4i", 0, 0.2987, 0], ["F", "8q", 0.1867, 0.1484, 0.5]], "relaxed_in": "r²SCAN+U (U = 1 eV on Pu)", "starting_structure": "a calculated one from the Alexandria database"}, "ground_state": {"method": "r²SCAN+U", "program": "our DFT code", "energy_above_hull_meV_per_atom": 51, "magnetic_order": "antiferromagnetic"}, "notes_on_the_results": {"notes": ["The basins leave out 4% of the cell, where the density is under 0.001 electrons per bohr³.", "The remaining notes are on the crystal's structure and ground state.", "The ground state's moments on plutonium are the spins alone, without the orbital moments that spin–orbit coupling brings. The real moments on plutonium, and their order, may be quite different, or they may vanish."]}, "run_times": {"this_property": ["Our DFT code, r²SCAN+U single point with Bader charges (20 atoms, 96 k-points, spin-polarised): 18 s on 16 vCPUs (AMD EPYC)."]}}